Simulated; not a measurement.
{"formula": "WTe3O12", "space_group": "P2", "property": "dielectric response", "method": {"name": "r²SCAN perturbation theory, at 0 K", "program": "dft", "known_error": "In our tests against measurements, in r²SCAN, electronic permittivities under 5, in transition metals' compounds, were typically 10% off (4 crystals), and static ones under 20 were 4% off (85, mostly measured at room temperature)."}, "notes": ["The indices and the reflectance, at normal incidence, hold well below the gap and above the vibrations, and the polarisability is by Clausius and Mossotti's relation. A single permittivity is a mean over directions, and the single index and the reflectance follow from the mean electronic permittivity. The principal indices are listed lowest first, and the birefringence is their spread.", "Tensors have x along a and y in the plane of a and b, and a Born tensor is that of the atom at its site's listed position, with a row for each direction of the field. An element's sites are numbered in the structure's order.", "The listed frequencies are harmonic, at Γ and transverse, with each degenerate set given once. Stability away from Γ wasn't calculated.", "The static permittivity is for a cell that keeps its shape, so it leaves out any part from a piezoelectric strain.", "The values leave out spin–orbit coupling.", "The remaining notes are on the crystal's structure and ground state.", "The gap in r²SCAN is typically 20 to 30% too narrow, by our tests."], "structure": {"cell": {"a": 4.89, "b": 8.403, "c": 5.17, "beta": 92.93}, "sites": [["W", "1a", 0, 0, 0], ["Te", "1b", 0, 0.1882, 0.5], ["Te", "1c", 0.5, 0.6809, 0], ["Te", "1d", 0.5, 0.4995, 0.5], ["O", "2e", 0.2027, 0.1638, 0.1957], ["O", "2e", 0.2094, 0.0283, 0.696], ["O", "2e", 0.2535, 0.3472, 0.6345], ["O", "2e", 0.2573, 0.8445, 0.1041], ["O", "2e", 0.285, 0.5204, 0.177], ["O", "2e", 0.2918, 0.6657, 0.675]], "relaxed_in": "r²SCAN", "starting_structure": "a calculated one from the Alexandria database"}, "values": {"static_permittivity": 10.4, "electronic_permittivity": 4.06, "ionic_permittivity": 6.35, "refractive_index": 2.01, "principal_refractive_indices": [1.89, 2.06, 2.088], "birefringence": 0.198, "reflectance_below_the_gap": 0.113, "electronic_polarisability_Å3_per_formula_unit": 25.6, "static_permittivity_tensor": [[8.48, 0, 0.37], [0, 11.8, 0], [0.37, 0, 10.9]], "electronic_permittivity_tensor": [[3.58, 0, -0.07], [0, 4.25, 0], [-0.07, 0, 4.35]], "born_charges_e": [{"site": "W", "mean": 6.34, "tensor": [[5.84, 0, 0.51], [0, 6.66, 0], [-0.23, 0, 6.52]]}, {"site": "Te1", "mean": 5.48, "tensor": [[3.91, 0, 0.81], [0, 5.83, 0], [-0.03, 0, 6.7]]}, {"site": "Te2", "mean": 5.85, "tensor": [[5.27, 0, -0.82], [0, 6.69, 0], [-0.09, 0, 5.59]]}, {"site": "Te3", "mean": 5.56, "tensor": [[4.73, 0, -0.85], [0, 6.15, 0], [-0.09, 0, 5.79]]}, {"site": "O1", "mean": -1.83, "tensor": [[-1.03, -0.34, -0.3], [-0.31, -2.01, -1.19], [-0.42, -1.29, -2.45]]}, {"site": "O2", "mean": -1.84, "tensor": [[-1.15, -0.19, 0.61], [-0.15, -1.21, 0.59], [0.57, 0.89, -3.15]]}, {"site": "O3", "mean": -2.12, "tensor": [[-2.37, -1.47, -0.02], [-1.46, -2.72, 0], [0.08, 0.1, -1.28]]}, {"site": "O4", "mean": -2.4, "tensor": [[-2.99, 2.19, -0.25], [1.89, -3.25, 0.32], [-0.2, 0.21, -0.96]]}, {"site": "O5", "mean": -1.72, "tensor": [[-1.16, -0.03, 0.03], [-0.11, -1.72, 0.76], [0.09, 0.7, -2.26]]}, {"site": "O6", "mean": -1.71, "tensor": [[-1.17, 0.16, 0.1], [0.13, -1.75, -0.77], [0.1, -0.63, -2.2]]}], "infrared_active_frequencies_cm-1": [39, 67, 128, 159, 186, 187, 193, 207, 223, 252, 255, 268, 271, 274, 290, 294, 296, 320, 338, 352, 392, 403, 413, 438, 446, 519, 520, 540, 548, 567, 573, 584, 592, 600, 614, 628, 674, 695, 700, 700, 710, 722, 728, 806, 912], "permittivity_that_each_adds": [0.13, 0.01, 0.04, 0.38, 0.0, 0.2, 0.02, 0.01, 0.01, 0.03, 0.0, 0.01, 0.04, 0.44, 0.16, 0.06, 1.4, 0.01, 0.02, 0.15, 0.0, 0.03, 1.09, 0.0, 0.07, 0.35, 0.09, 0.03, 0.18, 0.14, 0.38, 0.09, 0.03, 0.04, 0.13, 0.2, 0.0, 0.02, 0.0, 0.1, 0.14, 0.01, 0.05, 0.04, 0.03], "other_optical_frequencies_cm-1": [], "highest_polar_longitudinal_frequency_cm-1": 935}, "ground_state": {"method": "r²SCAN", "program": "dft", "energy_above_hull_meV_per_atom": 73, "magnetic_order": "none"}, "notes_on_the_results": {"notes": ["Of the 6.35 that the ions add to the mean permittivity, 1.40 comes from the vibration at 296 cm⁻¹ (kinetic energy 87% O) and 1.09 from that at 413 cm⁻¹ (70% O and 23% Te). The lowest vibration that adds 0.1 or more is at 39 cm⁻¹ (47% O, 35% Te and 18% W), and adds 0.13. The polar vibrations' mean frequency, weighted by what each adds and taken over inverse squares, is 207 cm⁻¹.", "The lowest optical vibration's kinetic energy is 47% O, 35% Te and 18% W, and the highest one's 97% O.", "The remaining notes are on the crystal's structure and ground state.", "Another structure of this formula, one from the Materials Project in space group P-1, lies 62 meV per atom below the crystal."]}, "run_times": {"this_property": ["r²SCAN DFPT Γ-point phonons, permittivity and Born charges with their ground state (16 atoms, 72 k-points, further k-points of its own for the field's response): 92 s on 16 vCPUs (Intel Xeon)."]}}